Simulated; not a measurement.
{"formula": "Cu2MnSiTe4", "space_group": "I-42m", "property": "electric field gradients and quadrupole couplings", "method": {"name": "r²SCAN+rVV10", "program": "dft", "known_error": "In our tests on 74 crystals, none a known magnet or with a U, 83 quadrupole couplings lay typically 10% from the measured ones, but small ones can be far off, and in four salts with nearly degenerate d orbitals Fe's Mössbauer splittings were mostly 1.6 to 3 times too large."}, "notes": ["The gradients are for atoms at rest. Vzz is the tensor's principal value of largest size. A coupling is the size of eQVzz/h, for the isotope's tabulated quadrupole moment Q (Stone, IAEA, INDC(NDS)-0833, 2021).", "Spin–orbit coupling is left out, which can move the gradients at and beside Te. In our tests it moved some heavy elements' by next to nothing, and Bi's in Bi₂Se₃ by over half.", "The gradients are those of the magnetic state, whose order, uneven filling of the orbitals or slight distortion can give a site a gradient or an asymmetry that the structure's symmetry forbids. Where it makes a site's atoms differ, the largest is given. An NQR line leaves out the hyperfine field of that order, which would split it.", "The remaining notes are on the crystal's structure and ground state.", "Without a U, the gap in r²SCAN+rVV10 of a compound with moments on an open d shell can be several times too narrow.", "With spin–orbit coupling a gap in r²SCAN+rVV10 is usually too narrow, so it needn't be nearer the real one than the gap without.", "r²SCAN+rVV10 can choose the wrong magnetic order, or give one to a crystal that really has none."], "structure": {"cell": {"a": 6.048, "c": 11.737}, "sites": [["Cu", "4d", 0, 0.5, 0.25], ["Mn", "2a", 0, 0, 0], ["Si", "2b", 0, 0, 0.5], ["Te", "8i", 0.2368, 0.2368, 0.3687]], "relaxed_in": "r²SCAN+rVV10", "starting_structure": "a calculated one from the Materials Project"}, "values": {"sites": {"Cu": {"Vzz_1e21_V_per_m2": -0.59, "asymmetry": 0.02, "Vzz_axis": "along c", "isotope": "63Cu", "quadrupole_coupling_size_MHz": 3.14, "highest_NQR_line_MHz": 1.57}, "Mn": {"Vzz_1e21_V_per_m2": 2.3, "asymmetry": 0.01, "isotope": "55Mn", "quadrupole_coupling_size_MHz": 18.4, "highest_NQR_line_MHz": 5.51}, "Si": {"Vzz_1e21_V_per_m2": 0.081, "asymmetry": 0.31}, "Te": {"Vzz_1e21_V_per_m2": 41.6, "asymmetry": 0.05}}}, "ground_state": {"method": "r²SCAN+rVV10", "program": "dft", "energy_above_hull_meV_per_atom": 23, "magnetic_order": "antiferromagnetic"}, "notes_on_the_results": {"notes": ["By Löwdin's projections, Cu's d orbitals hold 9.84 electrons, and dxy + dx²−y² − (dxz + dyz)/2 − dz² is −0.02, with z along the axis of Vzz. These counts move charge from anions to cations, so they compare only between sites with like neighbours, and to about 0.03 electron. A positive imbalance makes Vzz more positive, but uneven p orbitals, which aren't counted, often outweigh it."]}, "run_times": {"this_property": ["r²SCAN+rVV10 single point with electric field gradients (16 atoms, 108 k-points, spin-polarised): 56 s on 16 vCPUs (AMD EPYC).", "r²SCAN+rVV10 single point (16 atoms, 108 k-points, spin-polarised): 74 s on 16 vCPUs (AMD EPYC).", "Together these used 35 vCPU-minutes."]}}